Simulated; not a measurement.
{"formula": "MgCd7Te8", "space_group": "F-43m", "property": "point defect", "of": {"defect": "Cd on Mg's site"}, "method": {"name": "r²SCAN+rVV10 supercell at one k-point, searched from several starting structures in PBEsol, corrected for its size, and set against HSE06's band edges", "program": "VASP 6.6.1, with our DFT code for the band edges and the permittivity, and pydefect 0.10.1 for the correction", "known_error": "This sort of defect wasn't checked systematically, but donors' levels deeper than 0.1 eV were 0.4 eV from measured ones on average, and anion vacancies' 0.6 eV; formation energies were 0.5 eV off for Schottky and Frenkel pairs, nearly all in halides, and a like calculation of neutral oxygen vacancies was 0.8 eV off."}, "notes": ["Charges from +2 to −2 were calculated, in a supercell of 64 atoms whose images lie 13.0 Å apart. There, at one mean-value k-point, away from Γ, VASP relaxed 14 defect structures with PBEsol, and then, with r²SCAN+rVV10, the best at each charge that the defect held. A relaxation stops, often at its first step in the second functional, once it is predicted to gain under 4 meV more in the first or 8 meV in the second, and that gain is counted. One that runs out of steps may have up to 50 meV left. The size correction (after Kumagai and Oba) uses a static permittivity of 9.9.", "An electron that might trap itself beside it wasn't sought. Only the nearest neighbours are listed, so longer bonds may be left out.", "The remaining notes are on the crystal's structure and ground state.", "The gap in r²SCAN+rVV10 is typically 20 to 30% too narrow, by our tests.", "With spin–orbit coupling a gap in r²SCAN+rVV10 is usually too narrow, so it needn't be nearer the real one than the gap without."], "caution": "Some of these results are doubtful; see the notes after them.", "structure": {"cell": {"a": 13.013}, "sites": [["Mg", "4a", 0, 0, 0], ["Cd", "4b", 0.5, 0.5, 0.5], ["Cd", "24g", 0.0007, 0.25, 0.25], ["Te", "16e", 0.1236, 0.1236, 0.1236], ["Te", "16e", 0.625, 0.625, 0.625]], "relaxed_in": "r²SCAN+rVV10", "starting_structure": "an ordered model of a disordered alloy, made by putting other elements into a structure from the Materials Project or the Crystallography Open Database and relaxing it with the learned potential PET-OMat"}, "values": {"host_band_gap_eV": 1.76, "stable_charges": [0], "transition_levels": [], "formation_energy_with_fermi_level_at_valence_band_top_eV": {"0": -0.01}, "formation_energy_with_fermi_level_in_mid_gap_eV": -0.01, "growth_for_these_energies": {"favours_the_defect": "most", "chemical_potentials_from_elements_at_0_K_eV": {"Cd": 0.0, "Mg": -1.02}, "in_equilibrium_with": ["solid CdTe from the Materials Project"]}}, "ground_state": {"method": "r²SCAN+rVV10", "program": "our DFT code", "energy_above_hull_meV_per_atom": 1, "magnetic_order": "none"}, "notes_on_the_results": {"notes": ["Aligned by the mean electrostatic potential, HSE06's valence-band top lies 0.23 eV below r²SCAN+rVV10's, and its conduction-band bottom 0.17 eV above r²SCAN+rVV10's, whose gap is 1.36 eV with the supercell's settings. These values leave out spin–orbit coupling, which narrows the ground state's gap by 0.26 eV. Unless it is said below, a deep level stays put while those edges move, so its depth changes by that edge's shift.", "The defect is neutral at every Fermi level, with no level in the gap.", "At a charge of 0, it has 4 Te at 2.83 Å, where Mg had 4 Te at 2.79 Å.", "These energies put the crystal 1 meV per atom above its competing phases of other formulas, which is within the functional's error, so it is taken as level with them, which narrows the chemical potentials' range or fixes them.", "With the Fermi level at the valence-band top, the formation energy is 1.07 eV at a charge of +2. By these runs that charge is never stable, and in a larger cell the defect may not keep it.", "When neutral it costs about nothing, so it mixes freely with the host.", "The remaining notes are on the crystal's structure and ground state.", "The ground state's band edges weren't searched for again with spin–orbit coupling, so its gap with that may be too wide."]}, "run_times": {"this_property": ["Our DFT code, r²SCAN single point, 2 runs (16 atoms): 9 s (16 k-points) and 15 s (4×4×4 k-mesh) on 4 vCPUs (AMD EPYC).", "Our DFT code, r²SCAN single point with band energies, 3 runs (16 atoms): from 10 s (16 k-points, bands at 2 k-points) to 31 s (16 k-points, bands at 22 k-points) on 4 vCPUs, summing to 62 s.", "Our DFT code, HSE06 single point (16 atoms, 3×3×3 k-mesh): 90 s on 16 vCPUs (AMD EPYC).", "Our DFT code, r²SCAN DFPT Γ-point phonons, permittivity and Born charges with their ground state (16 atoms, 4×4×4 k-mesh, 4×4×4 k-mesh for the density and further k-points of its own for the field's response): 2.1 min on 16 vCPUs (AMD EPYC).", "pydefect, finite-size charge corrections, 13 runs: 2 to 3 s each on 4 vCPUs (AMD EPYC), summing to 31 s.", "Its runs, timed or not, include those on the perfect crystal, and any on an element, but not those behind its hull of competing phases."]}}